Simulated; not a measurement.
{"formula": "Ag2CuRhCl6", "space_group": "P1", "property": "electric field gradients and quadrupole couplings", "method": {"name": "r²SCAN+rVV10", "program": "dft", "known_error": "In our tests on 74 crystals, 83 quadrupole couplings of various elements lay typically 10% from the measured ones, and within 25% four times in five, though small ones can be far off."}, "notes": ["The gradients are for atoms at rest. Vzz is the tensor's principal value of largest size. A coupling is the size of eQVzz/h, for the isotope's tabulated quadrupole moment Q (Stone, IAEA, INDC(NDS)-0833, 2021). A site's number counts its element's sites in the structure's order.", "The remaining notes are on the crystal's structure and ground state.", "r²SCAN binds monovalent Cu in halides too weakly against divalent Cu and the metal, by 0.3 to 0.5 eV for each Cu atom in our tests against measurement. So it makes the real CuCl, CuBr and CuI unstable, and halides with less Cu too stable.", "r²SCAN+rVV10 puts Cu's and Ag's filled d levels too high, so such a compound's gap is typically 1 to 2 eV too narrow, and can close."], "caution": "The crystal's structure or ground state is in some doubt; see the notes after the results.", "values": {"sites": {"Ag1": {"Vzz_1e21_V_per_m2": 9.15, "asymmetry": 0.55}, "Ag2": {"Vzz_1e21_V_per_m2": 4.37, "asymmetry": 0.73}, "Cu": {"Vzz_1e21_V_per_m2": 3.19, "asymmetry": 0.03, "Vzz_axis": "towards a neighbouring Cl", "isotope": "63Cu", "quadrupole_coupling_size_MHz": 17.0, "highest_NQR_line_MHz": 8.5}, "Rh": {"Vzz_1e21_V_per_m2": -2.24, "asymmetry": 0.36}, "Cl1": {"Vzz_1e21_V_per_m2": 17.6, "asymmetry": 0.38, "isotope": "35Cl", "quadrupole_coupling_size_MHz": 34.7, "highest_NQR_line_MHz": 17.8}, "Cl2": {"Vzz_1e21_V_per_m2": 14.5, "asymmetry": 0.14, "isotope": "35Cl", "quadrupole_coupling_size_MHz": 28.6, "highest_NQR_line_MHz": 14.3}, "Cl3": {"Vzz_1e21_V_per_m2": 16.5, "asymmetry": 0.51, "isotope": "35Cl", "quadrupole_coupling_size_MHz": 32.6, "highest_NQR_line_MHz": 17.0}, "Cl4": {"Vzz_1e21_V_per_m2": 16.2, "asymmetry": 0.73, "isotope": "35Cl", "quadrupole_coupling_size_MHz": 32.0, "highest_NQR_line_MHz": 17.3}, "Cl5": {"Vzz_1e21_V_per_m2": 16.9, "asymmetry": 0.56, "isotope": "35Cl", "quadrupole_coupling_size_MHz": 33.5, "highest_NQR_line_MHz": 17.6}, "Cl6": {"Vzz_1e21_V_per_m2": 13.7, "asymmetry": 0.41, "isotope": "35Cl", "quadrupole_coupling_size_MHz": 27.1, "highest_NQR_line_MHz": 13.9}}}, "structure": {"cell": {"a": 6.067, "b": 6.685, "c": 6.545, "alpha": 119.86, "beta": 102.94, "gamma": 101.33}, "sites": [["Ag", "1a", 0, 0, 0], ["Ag", "1a", 0.271, 0.7807, 0.452], ["Cu", "1a", 0.5025, 0.1895, 0.1914], ["Rh", "1a", 0.2007, 0.4166, 0.7517], ["Cl", "1a", -0.0555, 0.0317, 0.625], ["Cl", "1a", -0.0536, 0.3656, 0.3835], ["Cl", "1a", -0.0219, 0.6105, 0.982], ["Cl", "1a", 0.4294, 0.2152, 0.5263], ["Cl", "1a", 0.458, 0.4801, 0.1248], ["Cl", "1a", 0.4652, 0.8059, 0.8689]], "relaxed_in": "r²SCAN+rVV10", "starting_structure": "a calculated one from the Alexandria database"}, "ground_state": {"method": "r²SCAN+rVV10", "program": "dft", "energy_above_hull_meV_per_atom": 10, "magnetic_order": "none"}, "notes_on_the_results": {"notes": ["By Löwdin's projections, Cu's d orbitals hold 9.79 electrons, and dxy + dx²−y² − (dxz + dyz)/2 − dz² is −0.01, with z along the axis of Vzz. These counts move charge from anions to cations, so they compare only between sites with like neighbours, and to about 0.03 electron. A positive imbalance makes Vzz more positive, but uneven p orbitals, which aren't counted, often outweigh it.", "The remaining notes are on the crystal's structure and ground state.", "The crystal's relaxation moved far from the starting structure.", "The crystal's strongest bonds, judged by their lengths, formed layers before its relaxation, and now form a three-dimensional network."]}, "run_times": {"this_property": ["r²SCAN+rVV10 single point with electric field gradients (10 atoms, 6×6×6 k-mesh): 50 s on 16 vCPUs (Intel Xeon).", "r²SCAN+rVV10 single point (10 atoms, 6×6×6 k-mesh): 39 s on 16 vCPUs (Intel Xeon).", "Together these used 24 vCPU-minutes."]}}